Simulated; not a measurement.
{"material": "amorphous SiO₂/largely crystalline HfO₂ with an oxide layer of 75% Ba and 25% Yb", "family": "dipole layers between amorphous silica and largely crystalline hafnia", "design": {"dopant": "Yb", "codopant": "Ba", "share": 75}, "added_cations_1e14_per_cm2": {"Ba": 5.44, "Yb": 1.81}, "method": "Learned potentials made this structure. NEP89 quenched the two films, and PET-MAD relaxed them, and then, with every mass set to 25 u, melted the middle of the stack at 5000 K, held it at 3200 K for 4.5 ps, cooled it to 1400 K in 9 ps and then to 100 K, and relaxed it. r²SCAN in VASP at 420 eV (PAW, Γ point, dipole correction) then relaxed it for up to 12 steps, towards 0.12 eV/Å. Atoms tagged 0 stayed where the potentials put them, and those tagged 2 moved as one body. A threshold shift is the vacuum step of a blank, which is the same stack with a layer of HfO₂, less this stack's. The learned potential is poor for open 4f shells, so it melted Lu in place of Yb, and only the DFT relaxation tells the two apart. There Yb is trivalent, with its 4f electrons held in the core, so their levels are left out of the gap. Our DFT code has no PAW file of Eu, Gd or Yb with 4f in the core, so VASP calculated these cells. The undoped ones are our DFT code's.", "check_against_measurements": "This method missed its check: for six elements, differences between mean shifts were 0.32 V off, where 0.25 was allowed and predicting no change gives 0.44. That supports a large change's direction, and not its size. The other quantities are unchecked. No measured shift was compared for Ba. No measured shift was compared for Yb.", "limits": "There is no silicon channel, gate metal or fixed charge, and the layer was put at the interface by hand. The potentials have no explicit long-range electrostatics. PET-MAD's energies favour large dipoles more than r²SCAN's do, so it probably exaggerates differences between layers. The slab's free faces can set its gap. The melt's height is fixed by an assumed volume for each oxide, which the added thickness mostly repeats.", "note": "This is one small glass. Its step scatters from glass to glass by 0.6 to 1.2 V, depending on the layer, so only the mean of many is a prediction. A state's shares are of its weight inside VASP's PAW spheres, and another division would give other shares.", "zero_of_the_shifts": "The blank only adds HfO₂ to HfO₂, which should shift nothing, yet its vacuum step lies 0.26 ± 0.05 V from that of the stack with no layer, for an unknown cause. So the zero of these shifts is unsure by about that much, and those from the blank were mostly more negative than the measured ones.", "threshold_shift_of_all_cells_V": {"mean": -1.179, "standard_error": 0.086, "cells": 127, "mean_from_the_stack_with_no_layer": -0.911}, "r2SCAN": {"vacuum_step_hafnia_less_silica_eV": -1.677, "slab_gap_eV": 3.418, "highest_filled_state_shares": {"Si": 0.01, "O": 0.94, "Hf": 0.0, "Ba": 0.05, "Yb": 0.01}, "lowest_empty_state_shares": {"Si": 0.0, "O": 0.12, "Hf": 0.88, "Ba": 0.0, "Yb": 0.0}, "threshold_shift_V": 0.429, "largest_force_left_eV_per_angstrom": 0.257, "dopants": {"Ba": {"effective_coordination_number": 5.98, "oxygen_bond_angstrom": 2.723, "share_of_its_oxygens_on_Si": 0.6, "share_of_its_oxygens_on_Hf": 0.47}, "Yb": {"effective_coordination_number": 4.94, "oxygen_bond_angstrom": 2.183, "share_of_its_oxygens_on_Si": 0.67, "share_of_its_oxygens_on_Hf": 0.33}}, "Si_O_Si_bridges": 40, "oxygens_on_one_Si": 16, "O_O_bonds": 0}, "structure_from_the_learned_potentials": {"cell_angstrom": [10.5, 10.5, 30.0], "elements": "Si O O O O O O Si O Si O O Si O Si Si O O O O O O O Si O Si Si Si O Si O O Si O Si O O O Si Si O O O O O O Si Si O O O O O O Si Si O O O O O Si Si O O O O Si O Si O Si Hf O O Hf O O Hf Hf Hf O O Hf O O Hf O O O O O O Hf Hf O O Hf O O O O O O O O Hf O O Hf O O Hf Hf O O Hf O O O O O O Hf O Hf O O O Hf O O O Hf Hf Hf Hf O O O O O Hf Hf O Ba O O O Ba Ba O Ba O Ba O O Ba Yb O Yb", "tags": "11101010101011101001100101010110001111101001011000011100110100110100000121111222111222112121221211121112111222122122121122212111121221212121222211111111111111111", "positions_angstrom": [[4.42, 3.536, 12.935], [0.744, 8.631, 14.978], [10.142, 1.136, 13.267], [4.388, 4.452, 6.384], [10.169, 8.358, 12.473], [7.135, 4.186, 6.317], [0.69, 3.439, 12.006], [8.097, 5.47, 6.693], [7.747, 3.789, 10.353], [2.338, 1.19, 6.129], [6.464, 1.479, 10.114], [5.652, 2.505, 7.762], [5.73, 6.299, 9.362], [7.182, 6.36, 10.189], [8.638, 0.766, 12.891], [0.326, 8.301, 8.754], [8.337, 10.031, 11.835], [5.387, 7.601, 8.362], [7.51, 8.94, 7.295], [5.51, 3.218, 11.742], [3.645, 4.925, 12.547], [2.685, 3.723, 8.097], [7.8, 0.941, 7.886], [0.668, 4.172, 10.58], [9.202, 10.196, 5.74], [6.907, 2.709, 11.131], [0.176, 9.542, 6.071], [10.254, 3.457, 17.319], [9.549, 5.746, 5.992], [10.08, 7.962, 14.057], [6.37, 9.238, 15.646], [5.148, 8.707, 6.1], [6.307, 1.23, 8.533], [0.181, 9.492, 7.685], [2.724, 8.69, 10.92], [8.686, 8.549, 14.771], [9.59, 8.342, 9.851], [4.484, 6.037, 10.33], [8.334, 5.218, 9.847], [5.132, 10.328, 6.356], [0.112, 0.041, 10.761], [1.743, 5.409, 6.156], [5.978, 4.854, 8.598], [0.8, 2.929, 9.507], [0.517, 6.892, 7.963], [1.981, 5.128, 10.432], [3.185, 5.802, 11.246], [0.481, 6.482, 6.389], [0.49, 7.967, 5.604], [2.345, 2.781, 5.671], [3.814, 0.568, 5.811], [7.769, 0.481, 14.258], [1.681, 8.481, 9.673], [7.815, 2.085, 12.31], [2.765, 4.144, 6.526], [6.256, 7.944, 7.031], [9.841, 5.173, 10.47], [2.674, 7.24, 11.815], [8.501, 5.274, 8.268], [3.395, 2.26, 13.11], [6.557, 0.323, 5.694], [7.849, 10.387, 6.624], [7.85, 9.806, 15.378], [4.24, 8.907, 10.516], [1.267, 0.123, 5.499], [2.992, 1.744, 10.137], [5.297, 0.058, 7.982], [2.272, 2.344, 8.842], [1.971, 1.234, 7.712], [5.749, 4.013, 7.208], [7.004, 6.656, 6.413], [9.712, 9.308, 11.196], [9.882, 2.213, 24.066], [1.05, 8.79, 18.584], [2.382, 6.044, 18.804], [8.472, 5.542, 20.392], [7.171, 2.142, 18.744], [3.484, 3.962, 24.492], [2.041, 7.46, 22.971], [4.632, 5.71, 24.059], [0.436, 2.328, 20.152], [3.435, 10.491, 15.452], [9.033, 4.401, 16.822], [9.88, 5.712, 24.074], [5.882, 5.711, 22.474], [5.924, 0.46, 24.44], [6.104, 2.138, 20.376], [6.93, 4.099, 20.879], [8.732, 7.463, 24.501], [2.428, 9.826, 12.084], [8.735, 0.469, 24.5], [4.994, 0.31, 20.614], [8.733, 3.961, 24.496], [4.63, 9.208, 24.064], [8.359, 0.519, 18.665], [0.631, 9.206, 22.489], [4.341, 2.61, 19.539], [2.933, 3.956, 18.526], [9.904, 6.848, 19.906], [0.675, 3.964, 24.439], [0.542, 2.824, 16.065], [3.873, 7.987, 16.938], [8.599, 9.081, 19.506], [3.159, 9.209, 22.677], [7.212, 7.308, 20.923], [10.033, 6.396, 14.4], [1.039, 5.67, 20.278], [8.411, 2.214, 22.677], [0.675, 0.462, 24.439], [7.297, 7.462, 22.967], [3.438, 3.627, 16.74], [3.483, 7.46, 24.491], [9.882, 9.212, 24.076], [5.621, 5.983, 20.216], [8.41, 9.214, 22.69], [3.156, 5.711, 22.675], [4.93, 10.015, 16.81], [0.638, 2.211, 22.483], [1.926, 2.068, 18.784], [7.401, 0.518, 20.82], [0.63, 5.715, 22.487], [3.162, 2.209, 22.682], [5.924, 3.967, 24.439], [3.314, 0.87, 19.743], [3.484, 0.458, 24.495], [6.43, 9.23, 20.259], [1.801, 0.482, 20.906], [1.763, 7.535, 20.848], [4.786, 7.809, 19.87], [7.298, 0.464, 22.972], [1.978, 3.913, 20.784], [8.409, 5.714, 22.686], [5.923, 7.457, 24.435], [3.023, 7.97, 18.67], [7.295, 3.964, 22.967], [0.039, 9.02, 20.269], [4.63, 2.211, 24.071], [6.396, 9.93, 18.419], [5.884, 2.217, 22.489], [3.451, 10.039, 18.357], [0.674, 7.463, 24.449], [5.884, 9.207, 22.482], [2.046, 3.96, 22.966], [2.047, 0.46, 22.968], [9.847, 4.129, 20.526], [6.301, 3.887, 16.991], [5.16, 3.61, 14.369], [4.673, 4.981, 18.925], [5.364, 1.424, 16.56], [9.781, 3.882, 14.019], [4.92, 0.205, 11.865], [9.999, 0.514, 20.037], [9.473, 7.004, 17.038], [9.78, 2.184, 18.301], [3.061, 8.059, 14.366], [8.653, 10.331, 16.732], [7.223, 5.8, 18.898], [0.936, 0.271, 16.473], [3.833, 2.142, 15.329], [0.736, 4.334, 18.354], [1.401, 1.316, 11.731]]}, "structure_after_r2SCAN": {"cell_angstrom": [10.5, 10.5, 30.0], "elements": "Si O O O O O O Si O Si O O Si O Si Si O O O O O O O Si O Si Si Si O Si O O Si O Si O O O Si Si O O O O O O Si Si O O O O O O Si Si O O O O O Si Si O O O O Si O Si O Si Hf O O Hf O O Hf Hf Hf O O Hf O O Hf O O O O O O Hf Hf O O Hf O O O O O O O O Hf O O Hf O O Hf Hf O O Hf O O O O O O Hf O Hf O O O Hf O O O Hf Hf Hf Hf O O O O O Hf Hf O Ba O O O Ba Ba O Ba O Ba O O Ba Yb O Yb", "tags": "11101010101011101001100101010110001111101001011000011100110100110100000121111222111222112121221211121112111222122122121122212111121221212121222211111111111111111", "positions_angstrom": [[4.242, 3.455, 12.871], [-0.033, 8.517, 15.093], [9.918, 0.96, 13.417], [4.388, 4.452, 6.384], [9.928, 8.322, 12.476], [7.135, 4.186, 6.317], [0.619, 3.359, 11.999], [8.097, 5.47, 6.693], [7.604, 3.784, 10.32], [2.338, 1.19, 6.129], [6.379, 1.433, 10.126], [5.652, 2.505, 7.762], [5.694, 6.298, 9.35], [7.132, 6.357, 10.201], [8.458, 0.7, 12.854], [0.326, 8.301, 8.754], [8.187, 10.01, 11.737], [5.387, 7.601, 8.362], [7.51, 8.94, 7.295], [5.462, 3.132, 11.828], [3.536, 4.849, 12.424], [2.685, 3.723, 8.097], [7.8, 0.941, 7.886], [0.589, 4.115, 10.576], [9.202, 10.196, 5.74], [6.818, 2.674, 11.105], [0.176, 9.542, 6.071], [9.417, 3.448, 17.147], [9.549, 5.746, 5.992], [9.443, 7.903, 13.992], [5.63, 9.335, 15.279], [5.148, 8.707, 6.1], [6.307, 1.23, 8.533], [0.181, 9.492, 7.685], [2.736, 8.682, 10.864], [7.961, 8.488, 14.486], [9.574, 8.309, 9.831], [4.4, 6.004, 10.242], [8.257, 5.192, 9.837], [5.132, 10.328, 6.356], [0.019, 0.015, 10.804], [1.743, 5.409, 6.156], [5.978, 4.854, 8.598], [0.775, 2.889, 9.492], [0.517, 6.892, 7.963], [1.86, 5.114, 10.394], [3.105, 5.771, 11.157], [0.481, 6.482, 6.389], [0.49, 7.967, 5.604], [2.345, 2.781, 5.671], [3.814, 0.568, 5.811], [7.316, 0.456, 14.032], [1.693, 8.512, 9.626], [7.837, 2.098, 12.216], [2.765, 4.144, 6.526], [6.256, 7.944, 7.031], [9.738, 5.079, 10.515], [2.622, 7.217, 11.721], [8.501, 5.274, 8.268], [3.223, 2.166, 12.948], [6.557, 0.323, 5.694], [7.849, 10.387, 6.624], [7.17, 9.763, 15.134], [4.264, 8.897, 10.519], [1.267, 0.123, 5.499], [2.977, 1.742, 10.136], [5.297, 0.058, 7.982], [2.272, 2.344, 8.842], [1.971, 1.234, 7.712], [5.749, 4.013, 7.208], [7.004, 6.656, 6.413], [9.588, 9.286, 11.166], [9.007, 2.113, 23.818], [0.269, 8.714, 18.38], [1.566, 5.983, 18.558], [7.645, 5.463, 20.168], [6.361, 2.016, 18.552], [2.609, 3.862, 24.244], [1.167, 7.36, 22.722], [3.758, 5.61, 23.81], [-0.409, 2.294, 19.897], [2.724, 10.473, 15.265], [8.24, 4.462, 16.73], [9.005, 5.612, 23.826], [5.007, 5.611, 22.226], [5.049, 0.36, 24.192], [5.256, 2.036, 20.136], [6.091, 4.01, 20.64], [7.857, 7.363, 24.253], [2.376, 9.789, 12.033], [7.861, 0.369, 24.252], [4.171, 0.216, 20.328], [7.858, 3.861, 24.248], [3.756, 9.108, 23.816], [7.564, 0.422, 18.47], [-0.243, 9.106, 22.241], [3.502, 2.524, 19.327], [2.128, 3.873, 18.293], [9.087, 6.758, 19.723], [-0.2, 3.864, 24.191], [-0.291, 2.856, 15.889], [3.154, 7.922, 16.717], [7.835, 8.997, 19.307], [2.285, 9.109, 22.428], [6.363, 7.222, 20.697], [9.346, 6.333, 14.251], [0.227, 5.593, 20.037], [7.536, 2.113, 22.429], [-0.199, 0.362, 24.191], [6.422, 7.362, 22.719], [2.615, 3.551, 16.508], [2.609, 7.36, 24.243], [9.008, 9.112, 23.828], [4.792, 5.895, 19.977], [7.535, 9.114, 22.442], [2.281, 5.611, 22.427], [4.195, 9.939, 16.592], [-0.236, 2.111, 22.235], [1.104, 1.988, 18.575], [6.557, 0.406, 20.596], [-0.245, 5.615, 22.239], [2.288, 2.109, 22.434], [5.05, 3.867, 24.191], [2.472, 0.775, 19.496], [2.61, 0.358, 24.247], [5.599, 9.129, 20.027], [0.988, 0.301, 20.666], [0.942, 7.441, 20.63], [3.965, 7.718, 19.623], [6.423, 0.363, 22.724], [1.134, 3.832, 20.572], [7.534, 5.614, 22.438], [5.049, 7.357, 24.187], [2.24, 7.901, 18.408], [6.42, 3.864, 22.719], [-0.729, 8.976, 20.053], [3.756, 2.11, 23.823], [5.632, 9.763, 18.176], [5.01, 2.117, 22.24], [2.671, 9.965, 18.107], [-0.201, 7.363, 24.2], [5.01, 9.106, 22.234], [1.171, 3.86, 22.718], [1.172, 0.359, 22.72], [8.998, 4.043, 20.3], [5.642, 3.89, 16.85], [4.778, 3.537, 14.381], [3.843, 4.902, 18.701], [4.655, 1.332, 16.469], [9.351, 3.9, 13.748], [4.971, 0.04, 12.05], [9.187, 0.466, 19.814], [8.742, 7.068, 16.924], [8.942, 2.138, 18.078], [2.267, 8.063, 14.204], [7.894, 10.211, 16.543], [6.386, 5.751, 18.693], [0.181, 0.324, 16.222], [3.265, 2.086, 15.166], [-0.057, 4.228, 18.221], [1.405, 1.291, 11.639]]}, "run_times": ["melt and quench of 2 cells with the learned potential PET-MAD, 64 runs (161 atoms): 2,278 to 5,481 s each on 4 vCPUs (AMD EPYC, Intel Xeon).", "r²SCAN relaxation in VASP, 127 runs (161 atoms): 1,347 to 9,140 s each on 16 vCPUs (AMD EPYC, Intel Xeon).", "HSE06 single point in VASP, 4 runs (161 atoms): 1,898 to 2,344 s each on 16 vCPUs (AMD EPYC)."]}